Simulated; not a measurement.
{"formula": "Y4AuSe3", "space_group": "Cmmm", "property": "Bader charges", "method": {"name": "r²SCAN, with Bader's analysis of the density", "program": "our DFT code", "known_error": "In our tests on over 100 crystals, our DFT code's and VASP's mean charges of an element differed by 0.01 e in the median, and by about 0.3 e at most, in perchlorates, where our DFT code's match a calculation with all the electrons."}, "notes": ["Sites are numbered by element in the order of the structure's list, and are given only where an element's atoms differ by 0.05 e or more.", "A Bader charge is not an oxidation state: in a salt it's usually smaller, and in an alloy it also counts how the atoms share the space.", "Our own script averages the atoms' charges, and gives any maximum of the density on a bond between two like atoms of a non-metal or metalloid to those atoms.", "Electrons between the atoms, as in an electride, count as an atom's unless the density has a maximum there.", "The values leave out spin–orbit coupling."], "values": {"mean_charges_e": {"Y": 1.75, "Au": -2.29, "Se": -1.58}, "charges_of_unlike_sites_e": {"Se1": -1.54, "Se2": -1.6}, "mean_basin_volumes_Å3": {"Y": 16.0, "Au": 36.4, "Se": 32.3}}, "structure": {"cell": {"a": 8.409, "b": 11.694, "c": 4.016}, "sites": [["Y", "4g", 0.2578, 0, 0], ["Y", "4j", 0, 0.2533, 0.5], ["Au", "2c", 0.5, 0, 0.5], ["Se", "2d", 0, 0, 0.5], ["Se", "4e", 0.25, 0.25, 0]], "relaxed_in": "r²SCAN", "starting_structure": "a calculated one from the Alexandria database"}, "ground_state": {"method": "r²SCAN", "program": "our DFT code", "energy_above_hull_meV_per_atom": 25, "magnetic_order": "none"}, "run_times": {"this_property": ["Our DFT code, r²SCAN single point with Bader charges (8 atoms, 432 k-points): 27 s on 4 vCPUs (AMD EPYC)."]}}